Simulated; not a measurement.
{"formula": "OsOCl2", "space_group": "Immm", "property": "altermagnetism and spin splitting", "method": {"name": "r²SCAN+rVV10", "program": "dft", "known_error": "Its classing of a given order agreed with a second analysis for all 137 antiferromagnets in our tests, so it is as sure as the calculated order and structure."}, "notes": ["The values leave out spin–orbit coupling.", "The remaining notes are on the crystal's structure and ground state.", "Without a U, the gap in r²SCAN+rVV10 of a compound with moments on an open d shell can be several times too narrow.", "r²SCAN+rVV10 can choose the wrong magnetic order, or give one to a crystal that really has none."], "caution": "The crystal's structure or ground state is in some doubt; see the notes after the results.", "values": {"is_altermagnet": false, "largest_spin_moment_within_a_sphere_μB": 0.39}, "structure": {"cell": {"a": 3.59, "b": 3.694, "c": 10.991}, "sites": [["Os", "2a", 0, 0, 0], ["O", "2d", 0.5, 0, 0.5], ["Cl", "4j", 0.5, 0, 0.1435]], "relaxed_in": "r²SCAN+rVV10", "starting_structure": "a calculated one from the Materials Project"}, "ground_state": {"method": "r²SCAN+rVV10", "program": "dft", "energy_above_hull_meV_per_atom": 0, "magnetic_order": "antiferromagnetic"}, "notes_on_the_results": {"notes": ["In the calculated order, spins are opposed in all of the Os–Os pairs at 3.59 Å and in all at 3.69 Å. The real crystal's pattern can be another.", "It isn't an altermagnet, since a translation takes one spin's atoms to the other's, which makes the two spins' bands the same at every k-point. None of the orders that were searched is one.", "The remaining notes are on the crystal's structure and ground state.", "The ground state leaves out spin–orbit coupling, which is strong on Os, and can change or remove the moments, and with them the order and any gap.", "By the formula's charges, its Os has four 5d electrons, and in an octahedron spin–orbit coupling usually leaves such an ion with no moment (J = 0). So the real crystal may well have no moments on Os, and no order of them. In our tests K₂OsBr₆ and Ba₂YIrO₆ kept their moments even with the coupling, though both are really non-magnetic (Warzanowski et al., doi:10.1103/PhysRevB.108.125120, 2023; and Hammerath et al., arXiv:1707.06027, 2017)."]}}